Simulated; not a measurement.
{"formula": "MnRhAu2", "space_group": "P4/mmm", "property": "orbital make-up of the electronic states", "method": {"name": "r²SCAN, with Löwdin's projections of the states", "program": "our DFT code", "known_error": "In our tests on 61 crystals, our DFT code and VASP agreed within 0.05 eV on a centre and 1 point on a share nine times in ten, but another choice of orbitals often changes a share by 10 to 60% of itself, and typically moves a centre by 0.1 eV, or by 0.3 for an early metal's d and 0.7 for a metal's p."}, "notes": ["Our DFT code projects the states on free atoms' orbitals, made orthogonal by Löwdin's method, and our own script averages over energy, so counts and shares are approximate.", "A shell's centre is the mean energy of the middle 80% of its filled states, over all its element's atoms, and its marks are the means around their 10% and 90% points. Its count includes its share of the bonds, so a formally empty shell has one too.", "Energies are from the Fermi level, and states are counted down to −12 eV. A shell may have gaps between its marks, so its centre is a mean and needn't be a level. Weight in a distant band can pull a mark far out, and the centre too.", "Densities of states are of both spins, and are converged to about 5%, except beside narrow peaks and in dips. Those at the Fermi level are averaged over about 0.1 eV, so beside a steep edge they take in its tail.", "The rest of the states lies in shells that aren't named, such as most elements' outer s, or in no orbital, as between the atoms. Most metals' empty p shells aren't projected on, so their neighbours' counts and shares take in part of that weight.", "These states are calculated without spin–orbit coupling, which would split Au 5d.", "The remaining notes are on the crystal's structure and ground state.", "r²SCAN can give a metal moments that are too large, or that the real one lacks, and can choose the wrong order."], "values": {"filled_shells": {"Mn 3d": {"electrons_per_atom": 5.4, "centre_eV": -3.08, "lower_mark_eV": -5.2, "upper_mark_eV": -1.3}, "Rh 4d": {"electrons_per_atom": 8.6, "centre_eV": -1.76, "lower_mark_eV": -4.9, "upper_mark_eV": -0.5}, "Au 5d": {"electrons_per_atom": 9.7, "centre_eV": -4.7, "lower_mark_eV": -6.3, "upper_mark_eV": -2.2}}, "states_at_the_fermi_level_per_eV_per_atom": 0.54, "mean_states_per_eV_per_atom_in_ranges_from_the_fermi_level": {"−1.5 to 0 eV": 1.25, "−0.3 to 0 eV": 0.6, "0 to 0.3 eV": 0.45, "0 to 1.5 eV": 0.29}, "shares_at_the_fermi_level_percent": {"Rh 4d": 56, "Au 5d": 15, "Mn 3d": 8, "the rest": 21}, "states_at_the_fermi_level_per_eV_per_atom_of_its_element": {"Mn 3d": 0.17, "Rh 4d": 1.2, "Au 5d": 0.16}}, "structure": {"cell": {"a": 3.961, "c": 4.024}, "sites": [["Mn", "1a", 0, 0, 0], ["Rh", "1c", 0.5, 0.5, 0], ["Au", "2e", 0, 0.5, 0.5]], "relaxed_in": "r²SCAN", "starting_structure": "a calculated one from the Alexandria database"}, "ground_state": {"method": "r²SCAN", "program": "our DFT code", "energy_above_hull_meV_per_atom": 13, "magnetic_order": "antiferromagnetic"}, "notes_on_the_results": {"notes": ["Within 1.5 eV of the Fermi level the density of states, per eV and atom and averaged over about 0.1 eV, is highest (2.05) at the lower end of that range. Within 1.5 eV of the Fermi level it is lowest (0.22) at +0.55 eV."]}, "run_times": {"this_property": ["Our DFT code, r²SCAN single point with density of states (8 atoms, 405 k-points, 2,312-point k-mesh for the density of states, spin-polarised): 21 s on 16 vCPUs (AMD EPYC)."]}}